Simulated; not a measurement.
{"material": "amorphous SiO₂/largely crystalline HfO₂ with an oxide layer of 75% Pa and 25% Ga", "family": "dipole layers between amorphous silica and largely crystalline hafnia", "design": {"dopant": "Pa", "codopant": "Ga", "share": 25}, "added_cations_1e14_per_cm2": {"Ga": 1.81, "Pa": 5.44}, "method": "Learned potentials made this structure. NEP89 quenched the two films, and PET-MAD relaxed them, and then, with every mass set to 25 u, melted the middle of the stack at 5000 K, held it at 3200 K for 4.5 ps, cooled it to 1400 K in 9 ps and then to 100 K, and relaxed it. r²SCAN at 500 eV (PAW, Γ point, dipole correction) then relaxed it for up to 12 steps, towards 0.12 eV/Å. Atoms tagged 0 stayed where the potentials put them, and those tagged 2 moved as one body. The undoped stacks' and crystalline oxides' values were calculated beforehand in the DFT code, with the same PAW files. A threshold shift is the vacuum step of a blank, which is the same stack with a layer of HfO₂, less this stack's.", "check_against_measurements": "This method missed its check: for six elements, differences between mean shifts were 0.32 V off, where 0.25 was allowed and predicting no change gives 0.44. That supports a large change's direction, and not its size. The other quantities are unchecked. No measured shift was compared for Ga. No measured shift was compared for Pa.", "limits": "There is no silicon channel, gate metal or fixed charge, and the layer was put at the interface by hand. The potentials have no explicit long-range electrostatics. PET-MAD's energies favour large dipoles more than r²SCAN's do, so it probably exaggerates differences between layers. The slab's free faces can set its gap. The melt's height is fixed by an assumed volume for each oxide, which the added thickness mostly repeats.", "note": "This is one small glass. Its step scatters from glass to glass by 0.6 to 1.2 V, depending on the layer, so only the mean of many is a prediction. A state's shares are as the DFT code divides it among the atoms, and another division would give other shares.", "zero_of_the_shifts": "The blank only adds HfO₂ to HfO₂, which should shift nothing, yet its vacuum step lies 0.26 ± 0.05 V from that of the stack with no layer, for an unknown cause. So the zero of these shifts is unsure by about that much, and those from the blank were mostly more negative than the measured ones. This layer's mean shift is negative from the blank and positive from the stack with no layer, so the calculation doesn't show which way it moves a threshold.", "threshold_shift_of_all_cells_V": {"mean": -0.136, "standard_error": 0.065, "cells": 128, "mean_from_the_stack_with_no_layer": 0.129}, "r2SCAN": {"vacuum_step_hafnia_less_silica_eV": -1.202, "slab_gap_eV": 2.737, "highest_filled_state_shares": {"O": 0.96, "Si": 0.0, "Hf": 0.04, "Pa": 0.0, "Ga": 0.0}, "lowest_empty_state_shares": {"O": 0.11, "Si": 0.0, "Hf": 0.01, "Pa": 0.88, "Ga": 0.0}, "threshold_shift_V": 0.195, "largest_force_left_eV_per_angstrom": 0.207, "dopants": {"Ga": {"effective_coordination_number": 3.94, "oxygen_bond_angstrom": 1.837, "share_of_its_oxygens_on_Si": 0.75, "share_of_its_oxygens_on_Hf": 0.25}, "Pa": {"effective_coordination_number": 5.12, "oxygen_bond_angstrom": 2.18, "share_of_its_oxygens_on_Si": 0.31, "share_of_its_oxygens_on_Hf": 0.62}}, "Si_O_Si_bridges": 39, "oxygens_on_one_Si": 18, "O_O_bonds": 0}, "structure_from_the_learned_potentials": {"cell_angstrom": [10.5, 10.5, 29.0], "elements": "O Si O Si O O O O O O Si O Si O O O O Si O Si O O O Si O O Si O O O O Si Si Si O O Si O Si O O O O O O O Si Si Si O Si O Si Si O Si O O O O Si O Si Si O O O O O O Si O O Hf O O Hf Hf Hf Hf O Hf O O Hf O Hf Hf Hf Hf O Hf O O O Hf O O Hf Hf O O O O O O O O O O O Hf Hf O O O O O Hf O Hf Hf O Hf Hf O O O Hf O O O O O O O Hf O O O O O O O Pa O O Pa Pa O O O O O O Ga O O O O Pa O O O O O O Ga Pa Pa", "tags": "01110011101001001010010001100110000011100011000111010000011110111111101121121222211212222111122112211222212212121121222121121112222112111112121111111111111111111111111111", "positions_angstrom": [[3.092, 1.121, 7.388], [0.257, 9.582, 10.244], [5.298, 6.12, 9.499], [7.786, 10.378, 10.391], [2.183, 6.984, 5.596], [3.866, 6.94, 7.637], [1.892, 2.433, 9.119], [10.048, 8.519, 9.218], [0.841, 4.001, 10.909], [9.058, 6.115, 8.306], [2.419, 1.892, 12.631], [5.565, 9.463, 7.229], [1.804, 0.98, 8.353], [0.22, 6.403, 10.421], [3.583, 2.873, 5.573], [0.832, 9.074, 6.235], [9.433, 0.001, 10.591], [8.568, 6.41, 6.795], [1.511, 10.342, 9.467], [7.041, 9.083, 7.791], [3.903, 4.361, 7.87], [0.954, 8.87, 11.512], [1.005, 6.893, 7.908], [4.42, 4.039, 6.356], [9.868, 6.897, 5.906], [7.474, 6.107, 11.054], [7.247, 4.688, 15.099], [9.535, 0.22, 5.227], [8.294, 2.97, 7.856], [0.026, 5.451, 12.86], [3.049, 2.883, 11.47], [8.001, 0.454, 5.759], [0.483, 0.132, 5.961], [3.167, 1.306, 5.782], [6.786, 10.088, 5.022], [8.024, 4.979, 6.172], [3.872, 5.998, 12.697], [6.567, 3.887, 9.884], [0.954, 5.498, 11.496], [7.524, 7.674, 7.037], [7.779, 2.079, 5.581], [0.487, 0.898, 7.408], [7.232, 9.175, 9.397], [0.834, 2.25, 12.907], [7.997, 10.326, 7.289], [5.934, 3.531, 6.563], [3.774, 6.914, 5.992], [7.779, 2.84, 9.481], [2.258, 3.542, 10.207], [2.623, 0.376, 12.184], [7.532, 3.424, 6.505], [5.092, 5.265, 11.875], [3.947, 5.738, 8.744], [5.308, 9.598, 5.632], [4.627, 8.132, 5.281], [0.841, 7.464, 6.384], [4.285, 0.281, 5.215], [7.3, 1.303, 9.755], [7.138, 10.051, 11.828], [4.94, 10.069, 13.336], [6.478, 9.562, 13.246], [4.343, 5.45, 5.528], [10.291, 6.945, 8.988], [6.158, 5.304, 10.622], [8.906, 3.119, 10.636], [9.189, 7.639, 13.302], [2.807, 5.049, 9.755], [3.912, 7.617, 12.662], [10.162, 8.989, 15.789], [1.712, 0.873, 5.15], [10.42, 6.793, 13.867], [9.552, 1.337, 15.284], [3.788, 3.17, 21.972], [5.24, 6.19, 20.164], [1.421, 6.627, 17.354], [8.989, 8.416, 23.926], [2.482, 8.991, 12.822], [10.286, 3.165, 23.554], [2.374, 8.417, 22.454], [5.038, 3.165, 23.556], [6.509, 10.165, 22.164], [6.862, 3.114, 19.496], [5.085, 1.955, 19.795], [9.038, 6.664, 21.969], [8.149, 10.021, 19.386], [8.988, 1.418, 23.926], [10.286, 6.664, 23.554], [10.287, 10.164, 23.555], [7.623, 1.415, 22.451], [8.578, 6.67, 19.563], [1.981, 8.311, 20.272], [3.441, 3.181, 19.599], [6.538, 8.492, 16.54], [9.038, 10.164, 21.969], [3.74, 8.418, 23.93], [10.287, 0.347, 16.891], [6.332, 10.079, 18.792], [3.739, 4.922, 23.93], [2.373, 4.918, 22.455], [1.843, 6.468, 19.338], [3.718, 8.033, 16.301], [0.93, 4.916, 23.977], [3.739, 1.418, 23.929], [8.989, 4.917, 23.927], [1.261, 6.667, 22.166], [2.486, 9.809, 14.721], [9.039, 3.166, 21.968], [6.182, 8.414, 23.974], [10.286, 0.299, 19.244], [6.511, 3.165, 22.166], [3.961, 6.974, 18.899], [5.037, 10.164, 23.556], [5.192, 7.026, 17.124], [7.764, 8.344, 20.439], [6.182, 1.415, 23.977], [3.804, 5.23, 14.118], [1.26, 3.166, 22.167], [1.26, 10.167, 22.166], [7.624, 4.915, 22.451], [8.94, 8.361, 18.277], [2.373, 1.417, 22.455], [5.061, 0.855, 18.078], [1.331, 7.585, 14.055], [7.623, 8.416, 22.451], [1.845, 10.107, 19.459], [6.483, 6.783, 18.741], [7.9, 1.483, 20.27], [3.788, 10.167, 21.971], [5.037, 6.665, 23.555], [6.509, 6.665, 22.164], [3.789, 6.668, 21.97], [10.468, 6.238, 19.771], [4.322, 5.225, 16.852], [0.931, 8.416, 23.978], [3.579, 2.658, 17.658], [2.056, 1.604, 20.234], [1.817, 8.251, 16.097], [5.144, 4.369, 19.497], [8.946, 5.896, 17.614], [0.931, 1.415, 23.978], [8.524, 3.807, 15.693], [6.182, 4.914, 23.976], [8.864, 3.54, 18.838], [6.56, 7.962, 13.445], [3.778, 3.738, 15.667], [1.372, 9.637, 17.522], [2.383, 5.835, 12.05], [10.464, 4.663, 16.925], [9.411, 3.146, 12.69], [1.525, 4.07, 15.786], [6.043, 3.573, 15.114], [1.212, 4.051, 18.877], [8.374, 0.212, 17.307], [7.427, 5.047, 20.374], [7.787, 5.048, 13.588], [4.012, 0.372, 14.668], [7.318, 10.24, 14.49], [6.823, 6.053, 15.869], [2.821, 5.015, 20.399], [7.863, 2.205, 13.306], [7.502, 1.563, 15.61], [9.994, 6.249, 15.32], [3.275, 2.062, 14.053], [3.545, 10.306, 18.656], [0.233, 2.192, 17.544], [6.662, 2.353, 17.67], [5.102, 0.987, 15.975], [7.669, 6.734, 12.733], [8.385, 7.917, 16.19], [10.378, 2.538, 19.664]]}, "structure_after_r2SCAN": {"cell_angstrom": [10.5, 10.5, 29.0], "elements": "O Si O Si O O O O O O Si O Si O O O O Si O Si O O O Si O O Si O O O O Si Si Si O O Si O Si O O O O O O O Si Si Si O Si O Si Si O Si O O O O Si O Si Si O O O O O O Si O O Hf O O Hf Hf Hf Hf O Hf O O Hf O Hf Hf Hf Hf O Hf O O O Hf O O Hf Hf O O O O O O O O O O O Hf Hf O O O O O Hf O Hf Hf O Hf Hf O O O Hf O O O O O O O Hf O O O O O O O Pa O O Pa Pa O O O O O O Ga O O O O Pa O O O O O O Ga Pa Pa", "tags": "01110011101001001010010001100110000011100011000111010000011110111111101121121222211212222111122112211222212212121121222121121112222112111112121111111111111111111111111111", "positions_angstrom": [[3.092, 1.121, 7.388], [0.288, 9.586, 10.206], [5.317, 6.104, 9.449], [7.829, 10.419, 10.337], [2.183, 6.984, 5.596], [3.866, 6.94, 7.637], [1.843, 2.444, 9.101], [10.058, 8.514, 9.216], [0.902, 4.025, 10.934], [9.058, 6.115, 8.306], [2.638, 1.917, 12.445], [5.565, 9.463, 7.229], [1.804, 0.98, 8.353], [0.205, 6.401, 10.428], [3.583, 2.873, 5.573], [0.832, 9.074, 6.235], [9.474, 0.018, 10.538], [8.568, 6.41, 6.795], [1.545, 10.324, 9.433], [7.041, 9.083, 7.791], [3.903, 4.361, 7.87], [1.053, 8.946, 11.472], [1.005, 6.893, 7.908], [4.42, 4.039, 6.356], [9.868, 6.897, 5.906], [7.467, 6.343, 10.927], [7.253, 4.999, 14.96], [9.535, 0.22, 5.227], [8.294, 2.97, 7.856], [0.186, 5.47, 12.901], [3.193, 2.971, 11.322], [8.001, 0.454, 5.759], [0.483, 0.132, 5.961], [3.167, 1.306, 5.782], [6.786, 10.088, 5.022], [8.024, 4.979, 6.172], [3.96, 6.127, 12.562], [6.719, 3.963, 9.909], [1.017, 5.535, 11.479], [7.524, 7.674, 7.037], [7.779, 2.079, 5.581], [0.487, 0.898, 7.408], [7.24, 9.2, 9.396], [1.023, 2.128, 12.68], [7.997, 10.326, 7.289], [5.934, 3.531, 6.563], [3.774, 6.914, 5.992], [7.872, 2.86, 9.508], [2.266, 3.584, 10.133], [2.939, 0.426, 11.972], [7.532, 3.424, 6.505], [5.164, 5.304, 11.823], [3.947, 5.738, 8.744], [5.308, 9.598, 5.632], [4.627, 8.132, 5.281], [0.841, 7.464, 6.384], [4.285, 0.281, 5.215], [7.321, 1.337, 9.724], [7.227, 10.15, 11.806], [5.097, 10.137, 13.368], [6.651, 9.732, 13.262], [4.343, 5.45, 5.528], [10.292, 6.938, 8.988], [6.238, 5.382, 10.579], [8.999, 3.019, 10.701], [9.43, 7.762, 12.933], [2.751, 5.107, 9.69], [4.091, 7.736, 12.486], [10.217, 9.352, 15.496], [1.712, 0.873, 5.15], [10.542, 6.933, 13.717], [9.758, 1.848, 14.737], [3.938, 3.546, 21.728], [5.246, 6.518, 19.952], [1.445, 7.002, 17.218], [9.138, 8.793, 23.682], [2.634, 9.092, 12.678], [10.435, 3.542, 23.311], [2.524, 8.794, 22.21], [5.187, 3.542, 23.312], [6.659, 10.542, 21.92], [6.965, 3.497, 19.291], [5.204, 2.303, 19.602], [9.187, 7.041, 21.725], [8.368, 10.388, 19.122], [9.138, 1.795, 23.682], [10.435, 7.041, 23.31], [10.436, 10.541, 23.311], [7.772, 1.792, 22.207], [8.598, 7.041, 19.261], [1.993, 8.709, 20.02], [3.512, 3.543, 19.394], [6.535, 8.818, 16.401], [9.187, 10.541, 21.725], [3.889, 8.795, 23.686], [10.456, 0.828, 16.353], [6.555, 10.509, 18.543], [3.889, 5.299, 23.687], [2.523, 5.295, 22.211], [1.89, 6.879, 19.194], [3.738, 8.288, 16.049], [1.079, 5.292, 23.733], [3.889, 1.795, 23.685], [9.138, 5.294, 23.683], [1.41, 7.044, 21.922], [2.515, 10.063, 14.515], [9.189, 3.542, 21.724], [6.332, 8.791, 23.731], [10.42, 0.668, 19.097], [6.66, 3.542, 21.922], [3.976, 7.292, 18.664], [5.186, 10.541, 23.312], [5.213, 7.306, 16.914], [7.974, 8.751, 20.192], [6.331, 1.792, 23.733], [3.844, 5.43, 14.019], [1.409, 3.542, 21.923], [1.41, 10.544, 21.922], [7.773, 5.292, 22.207], [8.973, 8.76, 17.954], [2.522, 1.794, 22.211], [5.14, 1.163, 17.946], [1.458, 7.728, 13.952], [7.772, 8.793, 22.208], [1.964, 10.491, 19.164], [6.493, 7.181, 18.579], [8.088, 1.891, 20.016], [3.938, 10.543, 21.727], [5.186, 7.041, 23.311], [6.659, 7.042, 21.92], [3.938, 7.045, 21.727], [10.489, 6.393, 19.367], [4.346, 5.453, 16.698], [1.08, 8.792, 23.735], [3.66, 2.877, 17.475], [2.23, 1.905, 20.007], [1.827, 8.551, 15.918], [5.23, 4.704, 19.24], [8.853, 6.326, 17.339], [1.08, 1.792, 23.735], [8.506, 4.098, 15.609], [6.331, 5.291, 23.733], [9.003, 3.961, 18.642], [6.897, 8.159, 13.571], [3.757, 3.982, 15.536], [1.478, 10.146, 17.197], [2.462, 5.982, 11.937], [10.431, 5.076, 16.859], [9.597, 2.971, 12.772], [1.558, 4.463, 15.76], [6.062, 3.847, 14.989], [1.355, 4.194, 18.776], [8.59, 0.676, 16.92], [7.506, 5.414, 20.133], [7.818, 5.307, 13.475], [4.102, 0.526, 14.573], [7.502, 10.469, 14.467], [6.776, 6.347, 15.712], [2.948, 5.417, 20.161], [7.778, 2.456, 13.264], [7.436, 1.96, 15.473], [9.998, 6.568, 15.184], [3.394, 2.199, 13.901], [3.726, 10.451, 18.44], [0.187, 2.562, 17.301], [6.771, 2.684, 17.459], [5.232, 1.24, 15.82], [7.826, 6.924, 12.584], [8.362, 8.374, 15.883], [10.448, 2.833, 19.499]]}, "run_times": ["melt and quench of 2 cells with the learned potential PET-MAD, 64 runs (170 atoms): 2,707 to 6,638 s each on 4 vCPUs (AMD EPYC, Intel Xeon).", "r²SCAN relaxation, 128 runs (170 atoms): 291 to 1,567 s each on 16 vCPUs (AMD EPYC, Intel Xeon).", "HSE06 single point, 4 runs (170 atoms): 476 to 1,054 s each on 16 vCPUs (AMD EPYC, Intel Xeon)."]}